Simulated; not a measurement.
{"formula": "AgGa(SO4)2", "space_group": "C2/m", "property": "Seebeck coefficient against doping and temperature", "of": {"carriers": "holes"}, "method": {"name": "Boltzmann equation at a constant relaxation time, on HSE06's bands with spin–orbit coupling, as our own script fitted them to its levels and r²SCAN's", "program": "The DFT code and BoltzTraP2 26.3.1", "known_error": "In our only tests with gaps over 1 eV in r²SCAN, on three oxides and TiCoSb, whose gaps reach 2.2 eV, it fell short of all 14 measured coefficients, typically by a third."}, "notes": ["BoltzTraP2 interpolated the bands from 275 k-points that symmetry leaves distinct, and misses further points near the edges by about 1 meV.", "Each mass is that of one parabolic band with as many holes and the same conductivity or Seebeck coefficient.", "The values without an axis are for grains of all orientations side by side. In so low a symmetry the axes are the conductivity's principal ones, which are found anew at each doping and temperature.", "While one sign of carrier conducts, the coefficient depends on how the relaxation time changes with energy, and not on its length. The second set of values has scattering in proportion to the density of states, which in doped crystals missed measurements by more, nearly always falling short, and sometimes had the wrong sign.", "Doping only moves the Fermi level in the static crystal's bands, which is crude at 10²¹ per cm³. Phonon drag and polarons are left out, and whether the crystal can be so doped or so heated isn't calculated.", "The remaining notes are on the crystal's structure and ground state.", "r²SCAN puts Cu's and Ag's filled d levels too high, so such a compound's gap is typically 0.8 to 1.5 eV too narrow, and can close."], "caution": "Some of these results are doubtful; see the notes after them.", "values": {"net_doping_per_cm3": [1e+18, 1e+19, 1e+20, 1e+21], "seebeck_coefficient_microvolt_per_K": {"300 K": [765, 567, 369, 173], "600 K": [806, 608, 409, 208], "900 K": [826, 628, 429, 228]}, "seebeck_coefficient_with_scattering_by_density_of_states_microvolt_per_K": {"300 K": [722, 524, 328, 147], "600 K": [798, 600, 401, 206], "900 K": [829, 631, 432, 234]}, "seebeck_coefficient_by_axis_microvolt_per_K": {"best conducting": {"300 K": [754, 556, 358, 162], "600 K": [794, 596, 397, 196], "900 K": [811, 613, 414, 212]}, "second": {"300 K": [781, 583, 385, 188], "600 K": [819, 620, 422, 221], "900 K": [836, 638, 439, 238]}, "third": {"300 K": [776, 577, 379, 181], "600 K": [820, 622, 423, 224], "900 K": [852, 654, 455, 257]}}, "conductivity_over_relaxation_time_1e18_per_ohm_m_s": {"300 K": [0.0051, 0.051, 0.51, 4.7], "600 K": [0.0035, 0.035, 0.35, 3.2], "900 K": [0.0026, 0.026, 0.26, 2.4]}, "conductivity_over_relaxation_time_by_axis_1e18_per_ohm_m_s": {"best conducting": {"300 K": [0.0088, 0.088, 0.87, 7.7], "600 K": [0.0054, 0.054, 0.54, 4.9], "900 K": [0.0038, 0.038, 0.38, 3.5]}, "second": {"300 K": [0.0051, 0.051, 0.51, 4.8], "600 K": [0.0039, 0.039, 0.38, 3.7], "900 K": [0.003, 0.03, 0.3, 2.9]}, "third": {"300 K": [0.0016, 0.016, 0.16, 1.5], "600 K": [0.0012, 0.012, 0.12, 1.1], "900 K": [0.00096, 0.0096, 0.096, 0.92]}}, "fermi_level_below_the_valence_band_top_eV": {"300 K": [-0.17, -0.11, -0.05, 0.01], "600 K": [-0.4, -0.28, -0.16, -0.03], "900 K": [-0.64, -0.46, -0.28, -0.09]}, "conductivity_mass_in_electron_masses": {"300 K": [5.5, 5.5, 5.5, 6.0], "600 K": [8.1, 8.1, 8.1, 8.7], "900 K": [11, 11, 11, 12]}, "seebeck_mass_in_electron_masses": {"300 K": [8.2, 8.2, 8.2, 7.6], "600 K": [5.6, 5.6, 5.6, 5.2], "900 K": [4.4, 4.4, 4.3, 4.1]}, "highest_power_factor_over_relaxation_time_1e10_W_per_m_K2_s": {"300 K": 14, "600 K": 14, "900 K": 13}, "doping_at_that_power_factor_per_cm3": {"300 K": 9e+20, "600 K": 1e+21, "900 K": 1e+21}, "seebeck_coefficient_at_that_power_factor_microvolt_per_K": {"300 K": 183, "600 K": 208, "900 K": 228}, "gap_of_these_bands_eV": 4.92}, "structure": {"cell": {"a": 7.945, "b": 5.131, "c": 7.265, "beta": 91.77}, "sites": [["Ag", "2a", 0, 0, 0], ["Ga", "2c", 0, 0, 0.5], ["S", "4i", 0.3608, 0, 0.7129], ["O", "4i", 0.2386, 0, 0.5553], ["O", "4i", 0.2874, 0, 0.8919], ["O", "8j", 0.0291, 0.2645, 0.3056]], "relaxed_in": "r²SCAN", "starting_structure": "a calculated one from the Materials Project"}, "ground_state": {"method": "r²SCAN", "program": "dft", "energy_above_hull_meV_per_atom": 0, "magnetic_order": "none"}, "notes_on_the_results": {"notes": ["The holes are so heavy that they may hop rather than move in bands, which the calculation assumes.", "The bands are r²SCAN's, corrected by a fit to HSE06's own levels at 49 k-points. Near the edges the fit misses a point that is left out of it by about 1 meV, on average.", "The bands have a gap of 4.92 eV, against a gap of 3.46 eV in r²SCAN with spin–orbit coupling.", "Within 0.3 eV of their top, the valence bands have maxima at a point near k = (0, 0.67, 0.5) (2 valleys), at Γ (one valley, 0.15 eV lower) and at the zone-boundary point k = (1, 0, 0) (one valley, 0.23 eV lower). Here k is in the reciprocal axes of the conventional cell. Valleys with a barrier of under 15 meV between them count as one.", "The highest power factor is sought among the dopings of 10¹⁷ to 10²¹ per cm³ that give the coefficient the carriers' own sign, and leave the Fermi level within 0.5 eV of the gap. At 600 and 900 K it is still rising at one of those limits."]}, "run_times": {"this_property": ["r²SCAN+SOC single point with band energies, 6 runs (12 atoms, 60 k-points): from 7 s (bands at 12 k-points) to 21 s (bands at 107 k-points) on 16 vCPUs (AMD EPYC), summing to 82 s.", "Gaussian-process model of a hybrid's correction to the bands, 3 runs: 1 s each on 4 vCPUs (Intel Xeon), summing to 3 s.", "HSE06+SOC single point with band energies, 2 runs (12 atoms, 30 k-points, light settings): 48 s (bands at 16 k-points) and 52 s (bands at 21 k-points) on 16 vCPUs (AMD EPYC).", "BoltzTraP2, band interpolation and Boltzmann transport (12 atoms, 6 bands, 275 irreducible k-points): 6 s on 4 vCPUs (Intel Xeon).", "BoltzTraP2, band interpolation and search for valleys (12 atoms, 6 bands, 275 irreducible k-points): 3 s on 4 vCPUs (Intel Xeon).", "Together these used 49 vCPU-minutes."]}}